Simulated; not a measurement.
{"formula": "Cs3NpSe4", "space_group": "Cmmm", "property": "effective masses", "method": {"name": "r²SCAN+rVV10 without spin–orbit coupling or phonons, as the bare bands' conductivity masses, averaged over each edge's carriers at 300 K", "program": "The DFT code and BoltzTraP2 26.3.1", "known_error": "We have no test on magnets or on bands as narrow as its electrons', whose masses depend strongly on the functional, and whose real carriers often hop as small polarons."}, "notes": ["A carrier's mass is the harmonic mean over directions.", "The distance to the next band is the least at one k-point, among the states within 0.1 eV of the edge.", "The masses are averaged over magnetic domains.", "The moments are held in their order, which a real crystal may have lost at 300 K. Another order, even of nearly the same energy, can halve or double a heavy mass.", "The magnetic cell is 4 times as large as the crystal's primitive cell. That folds the bands, so the next band can be the same one, brought from another wavevector.", "In reality an actinide's 5f bands are much changed by spin–orbit coupling and by correlation, which are left out, so the figures for any edge that is made of them are only a rough guide.", "The remaining notes are on the crystal's structure and ground state.", "A partly filled 5f shell has several states in r²SCAN, and a calculation can end in one that is up to 0.1 eV per atom above the lowest, with another gap and another ranking of the magnetic orders.", "The ground state's moments on neptunium are the spins alone, without the orbital moments that spin–orbit coupling brings. The real moments on neptunium, and their order, may be quite different, or they may vanish.", "r²SCAN puts the filled 5f levels of neptunium too high and the empty ones too low, so the real gap may be much wider than r²SCAN's.", "r²SCAN+rVV10 can choose the wrong magnetic order, or give one to a crystal that really has none."], "caution": "The crystal's structure or ground state is in some doubt; see the notes after the results.", "values": {"electron_mass_mₑ": 5.1, "electron_masses_by_direction_mₑ": {"along c": 2.7, "along b": 6.6, "along a": 17}, "electron_density_of_states_mass_mₑ": 3.5, "effective_density_of_conduction_states_at_300_K_per_cm3": 1.7e+20, "distance_to_the_next_conduction_band_of_its_spin_eV": 0.02, "hole_mass_mₑ": 1.2, "hole_masses_by_direction_mₑ": {"along b": 0.85, "along c": 1.4, "along a": 1.9}, "hole_density_of_states_mass_mₑ": 1.6, "effective_density_of_valence_states_at_300_K_per_cm3": 4.9e+19, "distance_to_the_next_valence_band_of_its_spin_eV": 0.03}, "structure": {"cell": {"a": 9.945, "b": 14.046, "c": 4.411}, "sites": [["Cs", "2a", 0, 0, 0], ["Cs", "4f", 0.25, 0.25, 0.5], ["Np", "2b", 0.5, 0, 0], ["Se", "4h", 0.3091, 0, 0.5], ["Se", "4i", 0, 0.3125, 0]], "relaxed_in": "r²SCAN+rVV10", "starting_structure": "a calculated one from the Alexandria database"}, "ground_state": {"method": "r²SCAN+rVV10", "program": "dft", "energy_above_hull_meV_per_atom": 99, "magnetic_order": "antiferromagnetic"}, "notes_on_the_results": {"notes": ["The remaining notes are on the crystal's structure and ground state.", "The ground state's band edges weren't searched for again with spin–orbit coupling, so its gap with that may be too wide."]}, "run_times": {"this_property": ["r²SCAN+rVV10 single point with band energies, 6 runs (32 atoms, 48 k-points, spin-polarised): from 2.8 min (bands at 18 k-points) to 25 min (bands at 320 k-points) on 16 vCPUs, summing to 89 min.", "BoltzTraP2, band interpolation and Boltzmann transport (32 atoms, 28 bands, 463 irreducible k-points): 13 s on 4 vCPUs (AMD EPYC).", "Together these used 24 vCPU-hours."]}}